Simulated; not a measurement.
{"fragment": "Ni(iPr-amd)2", "formula": "NiC16H34N4", "abbreviations": {"iPr-amd": "N,N'-diisopropylacetamidinate, C8H17N2"}, "face": "NiSi₂(111)", "about": "Part of a network of reactions for the thermal atomic layer deposition of NiSi2 on itself. The slab was cut from the crystal at rev-vdW-DF2's lattice (a = 5.437 Å), and is 10.9 Å thick, with its lowest 50% of atoms held and Si outermost. In rev-vdW-DF2 it had the lowest surface energy of 18 endings of 9 low-index faces that aren't polar, each in its smallest cell, at chemical potentials midway between those of the film's equilibria with its two neighbouring solids. In rev-vdW-DF2's tests of this slab with Cl, CO and an adatom, a finer k-mesh than the energies' moved an energy of adsorption by up to 0.02 eV (2.5%), a wider cell (where the site was the same) by 0.009 eV (1.1%), and more held layers by 0.01 eV (1.2%), where the percentages are of those energies' mean size.", "method": "Plane-wave PAW DFT. rev-vdW-DF2 made the structures and vibrations, from starts that learned potentials proposed, and r²SCAN+rVV10, optB88-vdW and RPBE are single points on those structures. optB88-vdW is close kin to rev-vdW-DF2, so their agreement shows little, and RPBE has no dispersion, so it binds large fragments too weakly. A star marks what is adsorbed. Each fragment is alone in its cell on a clean face, where a film that grows is crowded and rough. Energies are electronic, with no zero-point energy unless they say so. The slab is Ni48Si96, with its lowest 72 atoms held, in a cell of 1.54 nm² by 30 Å, with a dipole correction. Its k-mesh is 2×2 shifted for structures and 2×2 shifted for energies, which are extrapolated from a Gaussian smearing of 0.2 eV. Each energy had a search for lower electronic states. rev-vdW-DF2's also tested for a magnet, and the other methods have spin only where it found one. Free molecules and solids were relaxed in rev-vdW-DF2 too, in cells and meshes of their own, and each method has one cutoff for them and the slab. Atoms count as bonded within 1.22 times the sum of their covalent radii plus 0.1 Å, and hollows of different stacking aren't told apart. Wavenumbers are with the slab held still, so by the reduced mass the stretch of a bond to one of its atoms is too low, by up to about half where that atom is much the lighter.", "search": "The learned potential PET-MAD relaxed 112 starts, which were made by bringing the free molecule down onto the face, so a form that lies behind a barrier isn't among them. It then tried 96 changes to the lowest. Another learned potential relaxed 144 more starts. DFT relaxed 4 of the proposed structures.", "known_errors": ["Against 9 binding energies of H, O and small molecules on Ru, Rh and Ir, derived from measurements, the mean absolute error was 0.33 eV (29% of the mean size) in rev-vdW-DF2, 0.49 (43%) in r²SCAN+rVV10, 0.33 (29%) in optB88-vdW and 0.29 (25%) in RPBE. In rev-vdW-DF2, all of them were too strong. RPBE's error is mostly that of NH₃ and two alkanes, which it binds too weakly or not at all. In rev-vdW-DF2, 7 differences between them of over 0.2 eV (0.61 on average) were 25% off, and 100% had the right sign. So rev-vdW-DF2 missed our pass mark (0.2 eV and 25%, with differences under 50% off and 85% right in sign). Trends between faces are barely tested. No measured case had a halogen, a precursor or a large ligand, or was on Mo or a compound.", "In all 26 whole reactions that were checked against tabulated enthalpies (of metal halides, carbonyls and RuO₄), all four methods put the way from the gaseous precursor to the film too far uphill, by a mean 1.6 to 1.9 eV a molecule (47% to 57% of the mean size). Their spread doesn't show this error, and how it's shared among the steps is unknown.", "A random 75 early fragments were searched again, about three times as hard and from another seed. In rev-vdW-DF2 that found a state over 0.1 eV lower (3% of a mean formation energy) in 6 of them, by at most 0.8 eV. The larger ones among them had had about 50 to 65 starts on PET-MAD, where later ones have 112."], "adsorption_energy_eV": {"reaction": "Ni(iPr-amd)2(g) → Ni(iPr-amd)2*", "rev-vdW-DF2": -3.14, "r²SCAN+rVV10": -3.35, "optB88-vdW": -3.4, "RPBE": -0.1, "range": "3.30 eV, 132% of their mean size (0.26 eV without RPBE)", "signs": "agree"}, "formation_energy_eV": {"reaction": "Ni(solid) + 16 CH4(g) + 4 NH3(g) → Ni(iPr-amd)2* + 21 H2(g)", "rev-vdW-DF2": 11.85, "r²SCAN+rVV10": 13.49, "optB88-vdW": 11.28, "RPBE": 18.44, "range": "7.16 eV, 52% of their mean size (2.21 eV without RPBE)", "signs": "agree"}, "desorption": {"about": "Whole, by detailed balance with an ideal gas, assuming that every collision sticks with no barrier, on 15 sites a nm². It may react sooner. The adsorbate's atoms vibrate harmonically on a rigid slab, with imaginary modes and those under 50 cm⁻¹ raised to that, which understates the entropy of what is loosely bound.", "°C": [200, 300, 400], "rev-vdW-DF2_zero_point_change_on_adsorbing_eV": 0.04, "free_energy_of_adsorption_at_10_Pa_eV": {"rev-vdW-DF2": [-1.38, -1.02, -0.66], "r²SCAN+rVV10": [-1.58, -1.22, -0.86], "optB88-vdW": [-1.63, -1.27, -0.91]}, "log10_rate_constant_per_s": {"rev-vdW-DF2": [-11.0, -5.3, -1.4], "r²SCAN+rVV10": [-13.2, -7.1, -2.9], "optB88-vdW": [-13.7, -7.6, -3.3], "range": [2.7, 2.3, 1.9]}, "unbound_at_this_structure_or_too_weakly_bound_for_a_rate_in": ["RPBE"]}, "in_rev-vdW-DF2": {"bonded": "Ni to 1 Ni and 2 Si; N to 1 Si (×2)", "bonds_to_the_slab_Å": {"Ni1–Si(s)": [2.22, 2.66], "Ni1–Ni(s)": [2.5], "N7–Si(s)": [1.84], "N45–Si(s)": [1.81]}, "own_bonds_Å": {"C2–C6": 1.5, "C6–N7": 1.42, "N7–C8": 1.49, "C8–C10": 1.53, "C8–C14": 1.53, "Ni1–N18": 2.02, "C6–N18": 1.3, "N18–C19": 1.49, "C19–C21": 1.53, "C19–C25": 1.53, "C29–C33": 1.51, "Ni1–N34": 2.02, "C33–N34": 1.3, "N34–C35": 1.49, "C35–C37": 1.53, "C35–C41": 1.54, "C33–N45": 1.4, "N45–C46": 1.49, "C46–C48": 1.52, "C46–C52": 1.54}, "bader_charge_e": -1.2, "bader_charges_e": {"Ni1": 0.3, "C2": 0.01, "C6": 0.96, "N7": -1.36, "C8": 0.33, "C10": 0.02, "C14": 0.01, "N18": -1.1, "C19": 0.32, "C21": 0.01, "C25": 0.03, "C29": 0.01, "C33": 0.99, "N34": -1.11, "C35": 0.33, "C37": 0.01, "C41": 0.02, "N45": -1.4, "C46": 0.32, "C48": 0.03, "C52": 0.0}, "work_function_eV": {"clean": 4.74, "with_it": 3.39}, "d_band_centre_of_the_bonded_atoms_when_clean_eV": -2.66, "largest_move_of_a_slab_atom_Å": 0.26, "wavenumbers_cm-1": "42 51 57 63 68 77 90 95 105 112 113 115 123 136 146 155 163 166 175 184 191 193 199 207 210 222 230 233 242 255 257 267 269 300 305 314 316 320 344 371 380 400 407 421 424 444 448 496 499 546 559 568 577 668 705 772 796 806 808 861 864 896 898 899 903 914 916 920 923 928 937 960 976 998 1000 1013 1019 1084 1094 1095 1108 1113 1119 1120 1122 1142 1145 1152 1154 1212 1230 1260 1285 1299 1316 1320 1339 1342 1342 1343 1345 1348 1348 1352 1361 1365 1366 1369 1378 1403 1409 1412 1418 1420 1425 1430 1431 1433 1435 1436 1438 1441 1445 1448 1451 1452 1456 1459 1461 1554 1559 2882 2894 2916 2924 2931 2933 2938 2939 2942 2944 2946 2950 2958 2983 2990 2993 2997 2999 3001 3002 3006 3009 3009 3012 3013 3017 3017 3025 3031 3031 3040 3045 3045 3100", "poses_and_their_eV_above_it_on_the_structures_mesh": [["Ni to 1 Ni and 2 Si; N to 1 Si (×2)", 0.0], ["Ni to 1 Ni and 2 Si; N to 1 Si (×2)", 0.16], ["Ni to 1 Ni and 2 Si; N to 1 Si (×2)", 0.21]], "structure_Å": "Ni1 0.00 0.00 1.65; C2 -2.98 2.38 3.13; H3 -3.91 1.80 3.09; H4 -3.09 3.26 2.49; H5 -2.84 2.73 4.17; C6 -1.81 1.56 2.66; N7 -0.68 2.20 2.08; C8 0.04 3.17 2.96; H9 0.98 3.36 2.41; C10 0.35 2.51 4.30; H11 0.85 1.54 4.16; H12 1.00 3.16 4.90; H13 -0.57 2.34 4.88; C14 -0.67 4.51 3.16; H15 -1.45 4.46 3.93; H16 0.07 5.26 3.49; H17 -1.12 4.88 2.23; N18 -1.71 0.27 2.70; C19 -2.80 -0.54 3.32; H20 -3.75 -0.21 2.87; C21 -2.64 -2.03 3.06; H22 -1.96 -2.51 3.77; H23 -2.28 -2.23 2.04; H24 -3.62 -2.53 3.16; C25 -2.84 -0.30 4.84; H26 -3.09 0.74 5.10; H27 -3.60 -0.96 5.29; H28 -1.86 -0.55 5.28; C29 3.70 -1.44 3.59; H30 4.55 -1.64 2.93; H31 3.28 -2.40 3.90; H32 4.08 -0.93 4.48; C33 2.70 -0.60 2.84; N34 1.41 -0.78 2.88; C35 0.79 -1.76 3.82; H36 -0.27 -1.50 3.75; C37 0.89 -3.22 3.40; H38 0.24 -3.83 4.04; H39 0.54 -3.34 2.36; H40 1.90 -3.64 3.45; C41 1.16 -1.52 5.30; H42 1.12 -0.44 5.54; H43 0.41 -2.02 5.93; H44 2.14 -1.90 5.58; N45 3.23 0.40 2.01; C46 4.25 1.32 2.59; H47 4.41 2.04 1.77; C48 3.68 2.11 3.76; H49 2.81 2.71 3.44; H50 4.44 2.80 4.15; H51 3.36 1.46 4.59; C52 5.63 0.76 2.93; H53 5.98 0.02 2.20; H54 6.35 1.60 2.91; H55 5.68 0.31 3.94; Ni(s) 0.71 0.39 -0.71; Si(s) -0.45 -1.51 0.08; Si(s) -0.51 2.20 0.24; Si(s) 2.88 0.39 0.23"}, "run_times": ["a search for a fragment's poses with the learned potential PET-MAD (199 atoms): 2,749 s on 16 vCPUs (AMD EPYC).", "relaxations with a learned potential, and not DFT (199 atoms): 60 s on one shared H100.", "rev-vdW-DF2 relaxation of a slab, 5 runs (144 to 199 atoms): 56 to 3,085 s each on 16 vCPUs (AMD EPYC, Intel Xeon).", "rev-vdW-DF2 single point on a slab, with a search for lower electronic states, 3 runs (144 to 199 atoms): 43 to 940 s each on 16 vCPUs (AMD EPYC, Intel Xeon).", "r²SCAN+rVV10 single point on a slab, with a search for lower electronic states, 2 runs (144 to 199 atoms): 229 to 419 s each on 16 vCPUs (AMD EPYC).", "optB88-vdW single point on a slab, with a search for lower electronic states, 2 runs (144 to 199 atoms): 49 to 67 s each on 16 vCPUs (AMD EPYC).", "RPBE single point on a slab, with a search for lower electronic states, 2 runs (144 to 199 atoms): 35 to 121 s each on 16 vCPUs (AMD EPYC, Intel Xeon).", "rev-vdW-DF2 force constants of an adsorbate by finite differences in the DFT code, 10 runs (199 atoms): 1,174 to 3,139 s each on 16 vCPUs (AMD EPYC, Intel Xeon)."]}